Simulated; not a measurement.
{"formula": "CaMgPtSn", "space_group": "Amm2", "property": "plasma frequency and Fermi velocity", "method": {"name": "r²SCAN", "program": "The DFT code and BoltzTraP2 26.3.1", "known_error": "In our tests on 28 metals, its plasma frequencies missed the measured ones by 13% in the median and were mostly too high, most of all in the magnets Fe and FeSn, at 1.7 and 2.6 times the measured."}, "notes": ["BoltzTraP2 interpolated the bands from 1400 irreducible k-points. The sums over the Fermi surface are at 300 K, without spin–orbit coupling. The plasma frequency is Drude's, unscreened. All electrons are taken to have one mean free path λ, which isn't calculated. Correlations that make electrons heavier are left out."], "values": {"plasma_frequency_eV": 3.76, "rms_fermi_velocity_1e5_m_per_s": 5.99, "resistivity_times_mean_free_path_1e-16_ohm_m2": 22.4, "lowest_plasma_frequency_eV": 2.86, "highest_plasma_frequency_eV": 4.14, "resistivity_times_mean_free_path_along_best_axis_1e-16_ohm_m2": 18.5, "resistivity_times_mean_free_path_along_worst_axis_1e-16_ohm_m2": 35.6}, "structure": {"cell": {"a": 7.894, "b": 4.355, "c": 10.407}, "sites": [["Ca", "2a", 0, 0, 0], ["Ca", "2b", 0.5, 0, 0.1296], ["Mg", "4c", 0.1956, 0, 0.7183], ["Pt", "2a", 0, 0, 0.2805], ["Pt", "2b", 0.5, 0, 0.8466], ["Sn", "4c", 0.2998, 0, 0.4153]], "relaxed_in": "r²SCAN", "starting_structure": "a calculated one from the Open Quantum Materials Database"}, "ground_state": {"method": "r²SCAN", "program": "dft", "energy_above_hull_meV_per_atom": 31, "magnetic_order": "none"}, "notes_on_the_results": {"notes": ["The plasma frequency is 4.14 eV along b, 4.13 along a and 2.86 along c, with a root mean square of 3.76. On their own k-mesh, these sums have 0.34 states per eV and atom at the Fermi level.", "The resistivity times λ is 18.5 × 10⁻¹⁶ Ω m² along b, 19.4 along a and 35.6 along c, with a harmonic mean of 22.4.", "The remaining notes are on the crystal's structure and ground state.", "The crystal lies 31 meV per atom above another structure of this formula, one from OQMD in space group Cmc2_1."]}, "run_times": {"this_property": ["r²SCAN single point with band energies (8 atoms, 240 k-points, bands at 90 k-points): 31 s on 4 vCPUs (AMD EPYC).", "r²SCAN single point with band energies, 6 runs (8 atoms, 240 k-points): from 11 s (bands at 228 k-points) to 52 s (bands at 320 k-points) on 16 vCPUs, summing to 3.5 min.", "BoltzTraP2, band interpolation and Boltzmann transport, 4 runs (8 atoms): from 5 s (4 bands, 90 irreducible k-points) to 11 s (5 bands, 1,400 irreducible k-points) on 4 vCPUs (AMD EPYC), summing to 28 s.", "Together these used 60 vCPU-minutes."]}}